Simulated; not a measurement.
{"formula": "BaLa2Sb2", "space_group": "P4/mbm", "property": "Bader charges", "method": {"name": "r²SCAN+rVV10, with Bader's analysis of the density", "program": "our DFT code", "known_error": "In our tests on over 100 crystals, our DFT code's and VASP's mean charges of an element differed by 0.01 e in the median, and by about 0.3 e at most, in perchlorates, where our DFT code's match a calculation with all the electrons."}, "notes": ["A Bader charge is not an oxidation state: in a salt it's usually smaller, and in an alloy it also counts how the atoms share the space.", "Our own script averages the atoms' charges, and gives any maximum of the density on a bond between two like atoms of a non-metal or metalloid to those atoms.", "Electrons between the atoms, as in an electride, count as an atom's unless the density has a maximum there.", "The values leave out spin–orbit coupling.", "The remaining notes are on the crystal's structure and ground state.", "r²SCAN+rVV10 can give a metal moments that are too large, or that the real one lacks, and can choose the wrong order."], "values": {"mean_charges_e": {"Ba": 0.78, "La": 1.32, "Sb": -1.71}, "mean_basin_volumes_Å3": {"Ba": 34.0, "La": 27.5, "Sb": 42.6}}, "structure": {"cell": {"a": 8.995, "c": 4.309}, "sites": [["Ba", "2a", 0, 0, 0], ["La", "4h", 0.1465, 0.6465, 0.5], ["Sb", "4g", 0.3505, 0.8505, 0]], "relaxed_in": "r²SCAN+rVV10", "starting_structure": "a calculated one from the Alexandria database"}, "ground_state": {"method": "r²SCAN+rVV10", "program": "our DFT code", "energy_above_hull_meV_per_atom": 110, "magnetic_order": "antiferromagnetic"}, "run_times": {"this_property": ["Our DFT code, r²SCAN+rVV10 single point with Bader charges, 2 runs (20 atoms, 128 k-points, spin-polarised): 62 to 70 s each on 16 vCPUs (AMD EPYC)."]}}